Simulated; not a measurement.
{"formula": "CmCO", "space_group": "C2/m", "property": "electric field gradients and quadrupole couplings", "method": {"name": "r²SCAN", "program": "dft", "known_error": "In our tests on 74 crystals, none a known magnet or with a U, 83 quadrupole couplings lay typically 10% from the measured ones, but small ones can be far off, and in four salts with nearly degenerate d orbitals Fe's Mössbauer splittings were mostly 1.6 to 3 times too large."}, "notes": ["The gradients are for atoms at rest. Vzz is the tensor's principal value of largest size. A coupling is the size of eQVzz/h, for the isotope's tabulated quadrupole moment Q (Stone, IAEA, INDC(NDS)-0833, 2021).", "Spin–orbit coupling is left out, which can move the gradients at and beside Cm. In our tests it moved some heavy elements' by next to nothing, and Bi's in Bi₂Se₃ by over half.", "The gradients are those of the magnetic state, whose order, uneven filling of the orbitals or slight distortion can give a site a gradient or an asymmetry that the structure's symmetry forbids. Where it makes a site's atoms differ, the largest is given. An NQR line leaves out the hyperfine field of that order, which would split it.", "The remaining notes are on the crystal's structure and ground state.", "Nearly all the compounds of Cm from which the hull is built are copies of like elements' compounds, so a missing competing phase is likelier than usual.", "The gap in r²SCAN is typically 20 to 30% too narrow, by our tests.", "With spin–orbit coupling a gap in r²SCAN is usually too narrow, so it needn't be nearer the real one than the gap without.", "r²SCAN can choose the wrong magnetic order, or give one to a crystal that really has none."], "structure": {"cell": {"a": 6.885, "b": 3.825, "c": 7.065, "beta": 96.57}, "sites": [["Cm", "4i", 0.1873, 0, 0.2114], ["C", "4i", 0.4493, 0, 0.568], ["O", "4i", 0.1482, 0, 0.8777]], "relaxed_in": "r²SCAN", "starting_structure": "a guess, made by putting other elements into another crystal's structure, with its cell estimated from like compounds, by learned potentials and a fit to DFT's volumes"}, "values": {"sites": {"Cm": {"Vzz_1e21_V_per_m2": null}, "C": {"Vzz_1e21_V_per_m2": -6.43, "asymmetry": 0.02}, "O": {"Vzz_1e21_V_per_m2": -0.84, "asymmetry": 0.42, "Vzz_axis": "along c (towards a neighbouring Cm)", "isotope": "17O", "quadrupole_coupling_size_MHz": 0.523, "highest_NQR_line_MHz": 0.152}}}, "ground_state": {"method": "r²SCAN", "program": "dft", "energy_above_hull_meV_per_atom": 45, "magnetic_order": "antiferromagnetic"}, "notes_on_the_results": {"notes": ["In 10²¹ V/m², Vzz comes out as +10.2 (asymmetry 0.10) at Cm. That isn't given as a value, since the f shell may be partly filled, and this calculation can't be relied on for which of its orbitals are filled.", "By Löwdin's projections, O's p orbital along the axis of Vzz holds 1.64 electrons, and the two across it 1.63 each on average. These counts move charge from anions to cations, so they compare only between sites with like neighbours, and to about 0.03 electron. In our tests an imbalance of under 0.2 electron followed the gradient poorly."]}, "run_times": {"this_property": ["r²SCAN single point with electric field gradients (12 atoms, 210 k-points, spin-polarised): 23 s on 16 vCPUs (Intel Xeon).", "r²SCAN single point (12 atoms, 210 k-points, spin-polarised): 18 s on 16 vCPUs (Intel Xeon).", "Together these used 11 vCPU-minutes."]}}